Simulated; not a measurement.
{"formula": "CsRbCdBr4", "space_group": "Ama2", "property": "effective masses", "method": {"name": "r²SCAN+rVV10 without spin–orbit coupling or phonons, as the bare bands' conductivity masses, averaged over each edge's carriers at 300 K", "program": "The DFT code and BoltzTraP2 26.3.1", "known_error": "We have no test on bands as narrow as its holes', whose masses depend strongly on the functional, and whose real carriers often hop as small polarons, while in our tests the electrons' masses of 12 semiconductors were 8% off HSE06's."}, "notes": ["A carrier's mass is the harmonic mean over directions.", "The distance to the next band is the least at one k-point, among the states within 0.1 eV of the edge.", "The remaining notes are on the crystal's structure and ground state.", "The gap of a halide in r²SCAN+rVV10 is typically 25 to 35% too narrow, by our tests."], "structure": {"cell": {"a": 11.182, "b": 11.301, "c": 8.562}, "sites": [["Cs", "4b", 0.25, 0.2025, 0], ["Rb", "4a", 0, 0, 0.4424], ["Cd", "4b", 0.25, 0.2741, 0.4907], ["Br", "4b", 0.25, 0.0667, 0.6322], ["Br", "4b", 0.25, 0.4348, 0.7107], ["Br", "8c", 0.0562, 0.2875, 0.3211]], "relaxed_in": "r²SCAN+rVV10", "starting_structure": "a calculated one, made by putting other elements into a structure from the Materials Project or the Crystallography Open Database and relaxing it with the learned potential PET-OMat"}, "values": {"electron_mass_mₑ": 0.48, "electron_masses_by_direction_mₑ": {"along c": 0.46, "along a": 0.48, "along b": 0.5}, "electron_density_of_states_mass_mₑ": 0.47, "effective_density_of_conduction_states_at_300_K_per_cm3": 8e+18, "conduction_bottom_at": "Γ", "distance_to_the_next_conduction_band_eV": 0.72, "hole_mass_mₑ": 4.9, "hole_masses_by_direction_mₑ": {"along c": 4.2, "along a": 5.2, "along b": 5.3}, "hole_density_of_states_mass_mₑ": 7.4, "effective_density_of_valence_states_at_300_K_per_cm3": 5e+20, "valence_top_at": "Γ", "distance_to_the_next_valence_band_eV": 0.0}, "ground_state": {"method": "r²SCAN+rVV10", "program": "dft", "energy_above_hull_meV_per_atom": 39, "magnetic_order": "none"}, "run_times": {"this_property": ["r²SCAN+rVV10 single point with band energies, 6 runs (14 atoms, 18 k-points): from 11 s (bands at 74 k-points) to 61 s (bands at 320 k-points) on 16 vCPUs, summing to 2.5 min.", "r²SCAN+rVV10 single point with band energies (14 atoms, 18 k-points, bands at 1 k-point): 14 s on 4 vCPUs (AMD EPYC).", "BoltzTraP2, band interpolation and Boltzmann transport (14 atoms, 12 bands, 447 irreducible k-points): 13 s on 4 vCPUs (AMD EPYC).", "Together these used 42 vCPU-minutes."]}}